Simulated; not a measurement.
{"formula": "LaYZn2As2O2", "space_group": "P4mm", "property": "band gap under pressure", "method": {"name": "r²SCAN, from cells of slightly less and more volume with the shape and atoms relaxed, at 0 K", "program": "dft", "known_error": "In our tests of r²SCAN on nine mostly stiff crystals without moments, the gap's dE/d ln V was on average 1.0 eV from the measured one and its dE/dP 7 meV per GPa, though a soft crystal's error per GPa can be many times that."}, "notes": ["The remaining notes are on the crystal's structure and ground state.", "The gap in r²SCAN is typically 20 to 30% too narrow, by our tests."], "caution": "Some of these results are doubtful; see the notes after them.", "values": {"gap_slope_with_pressure_meV_per_GPa": -8.0, "gap_slope_with_log_volume_eV": 0.61, "least_direct_gap_slope_with_log_volume_eV": 0.61, "hydrostatic_bulk_modulus_GPa": 76.4}, "structure": {"cell": {"a": 4.014, "c": 9.005}, "sites": [["La", "1a", 0, 0, 0], ["Y", "1b", 0.5, 0.5, 0.2555], ["Zn", "2c", 0.5, 0, 0.6294], ["As", "1a", 0, 0, 0.456], ["As", "1b", 0.5, 0.5, 0.8042], ["O", "2c", 0.5, 0, 0.1415]], "relaxed_in": "r²SCAN", "starting_structure": "a calculated one from the Open Quantum Materials Database"}, "ground_state": {"method": "r²SCAN", "program": "dft", "energy_above_hull_meV_per_atom": 10, "band_gap_eV": 1.14, "magnetic_order": "none"}, "notes_on_the_results": {"notes": ["With 2% less and more volume (steps of 0.02 in ln V), and the shape and atoms relaxed, the pressure changes by +1.59 and −1.46 GPa, which is a bulk modulus of 76.4 GPa. Each 1% of volume changes a by 0.25% and c by 0.49%.", "The r²SCAN gap changes by −15 meV when squeezed and by +9 meV when stretched, so dE/d ln V is 0.61 eV and dE/dP is −8.0 meV per GPa. The two sides differ, so that slope is rough.", "The gap stays direct, so the least direct gap has nearly the same slope.", "A slope of under 1 eV in the volume is within the method's error, so even its sign is unsure."]}, "run_times": {"this_property": ["r²SCAN relaxation in a fixed cell, 5 runs (8 atoms, 256 k-points): from 35 s (2 steps) to 58 s (5 steps) on 4 vCPUs (AMD EPYC), summing to 3.5 min.", "r²SCAN single point with band energies, 3 runs (8 atoms, 64 k-points, bands at 24 k-points): 12 to 13 s each on 4 vCPUs (AMD EPYC), summing to 37 s.", "Together these used 17 vCPU-minutes."]}}